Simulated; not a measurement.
{"formula": "WCoIr2", "space_group": "Amm2", "property": "magnetic ground state among collinear orders", "method": {"name": "r²SCAN", "program": "dft", "known_error": "On metals of V to Ni other than oxides and halides in our tests, it told rightly whether a magnet has a net moment or is an antiferromagnet in 82 of 96, made strong magnets' net moments 14% too large on average, and gave moments to 13 of 22 that have no magnetic order. Its competing phases and elements may have used any of our builds. Put on one zero, their energies agreed within 0.13 meV per atom in nine of ten, but about one magnetic run in fifty ended in another state."}, "notes": ["The moments are spins alone, and a site's is that within a sphere whose radius is about 0.4 of its atom's shortest bond.", "A label such as W1 counts that element's sites, in the structure's order.", "The values with spin–orbit coupling rest on a further run, with no atom moved and the spins started along c. All the others leave it out.", "r²SCAN puts the magnetic metals Cr, Fe and Co too low in energy beside many of their compounds, so one that has been made can seem unstable, most of all where that element is among its competing phases.", "Plain r²SCAN's moments in the antiferromagnetic metals that we tested were about right where the measured ones are large, but 1 to 2 μB too high where those are about 2 μB or less. Plain r²SCAN also gives moments, small or large, to many metals that have no magnetic order."], "caution": "Some of these results are doubtful; see the notes after them.", "values": {"magnetic_order": "antiferromagnetic", "kind_of_order_is_decided_in_this_method": true, "net_moment_μB_per_formula_unit": 0.0, "site_moments_μB": {"W1": [0.04, -0.04], "W2": [0.06, -0.06], "Co": [1.6, -1.6], "Ir1": [0.06, -0.06], "Ir2": [0.09, -0.09], "Ir3": [0.04, -0.04]}, "with_spin_orbit": {"sizes_of_spin_moments_μB": {"Co": 1.59}}, "without_it_on_the_same_k_points": {"sizes_of_spin_moments_μB": {"Co": 1.6}}, "list_of_orders": [{"order": "the ground state's order (spins opposed in none of the Co–Co pairs at 2.70 Å, none at 2.73 Å, none at 4.31 Å and all at 4.68 Å)", "energy_meV_per_magnetic_atom": -12.4}, {"order": "spins opposed in none of the Co–Co pairs at 2.70 Å, none at 2.73 Å, none at 4.31 Å and half at 4.68 Å", "energy_meV_per_magnetic_atom": -4.7}, {"order": "parallel spins", "energy_meV_per_magnetic_atom": 0}, {"order": "spins opposed in none of the Co–Co pairs at 2.70 Å, none at 2.73 Å, all at 4.31 Å and all at 4.68 Å", "energy_meV_per_magnetic_atom": 49}, {"order": "spins opposed in all of the Co–Co pairs at 2.70 Å, none at 2.73 Å, none at 4.31 Å and half at 4.68 Å", "energy_meV_per_magnetic_atom": 55}]}, "structure": {"cell": {"a": 4.315, "b": 5.438, "c": 9.352}, "sites": [["W", "2a", 0, 0, 0], ["W", "2b", 0.5, 0, 0.3301], ["Co", "4d", 0, 0.2468, 0.2488], ["Ir", "2a", 0, 0, 0.4978], ["Ir", "2b", 0.5, 0, 0.8337], ["Ir", "4e", 0.5, 0.2498, 0.5896]], "relaxed_in": "r²SCAN", "starting_structure": "a calculated one from the Open Quantum Materials Database"}, "ground_state": {"method": "r²SCAN", "program": "dft", "energy_above_hull_meV_per_atom": 36}, "notes_on_the_results": {"notes": ["By their coarse meshes of k-points, the list's energies can be several meV off.", "Spins are parallel out to 4.32 Å, and opposed in all of the Co–Co pairs at 4.68 Å and in none at 5.08 Å. The spins form alternating (001) layers, 4.7 Å apart.", "This is the lowest state found from 13 collinear starts. The list's distances and energies, per Co, are from rougher runs with fewer k-points, on the structure relaxed from parallel spins. With the two compared states relaxed and with the full k-points, this state lies 14.8 meV per Co below parallel spins. The list leaves out further states, from +55 up."]}}